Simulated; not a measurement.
{"material": "amorphous Hf₅₃Al₄₇ oxide", "family": "amorphous high-κ oxides", "design": {"base": "Hf", "second": "Al", "second_percent": 47, "third": null, "third_percent": 0, "fourth": null, "fourth_percent": 0, "nitrogen": 0}, "nominal_atomic_percent": {"Al": 17.0, "Hf": 19.17, "O": 63.83}, "method": "One cell of this glass, which learned potentials quenched from the melt and DFT then relaxed. One cell's values scatter about the glass's. Springs kept the hot anions from pairing. So fast a quench leaves more disorder than a real glass has, and the composition may really crystallise or unmix. VASP then calculated the cells in r²SCAN+rVV10 at one k-point, without spin. A cell counts as relaxed if no force is over 0.15 eV/Å. A learned potential proposes how the ions follow a strain or a field, and directions in which it slides are pinned. That can leave one cell's modulus a fifth too high. The moduli are Voigt's averages, an upper bound. Neighbours are counted within 1.32 times the cation's usual distance to its three nearest anions, and their means are over the cations. The mean bond length averages each kind of bond's median. The formation energy is from the elements' crystals and molecules, whose runs had their own cutoff and k-meshes, with no correction. The electrons' responses are plain r²SCAN's. The spectrum is of independent electrons on a finer mesh, with the empty bands raised by HSE06's shift. Tauc's line is fitted where α is 30,000 to 200,000 per cm, and no gap is given where it ends well below the cells' lowest transitions. The index is at 633 nm, from ε∞ in a finite field, with that spectrum's dispersion.", "check_against_measurements": {"summary": "Against measurements on dense films and bulk glasses of oxides and oxynitrides, this method's mean error, and its root-mean-square error in a change, were: density 1% low and 5% (45 cases); Young's modulus 18% low and 21% (29 cases); index 1% high and 3% (34 cases); dielectric constant κ 3% low and 37% (76 cases); Tauc gap 13% low and 23% (31 cases, and 1 with no value). Over amorphous materials of all sorts, they were 1% high and 2% for 50 bond lengths, and 1% high and 13% for 53 coordination numbers. No formation energy or thermal conductivity was compared.", "properties": {"density": {"bar": "met", "least_change_taken_as_resolved": "12%"}, "Young's modulus": {"bar": "missed, with an error in a change of 21% (23% among films), against a bar of 11% and 64% for predicting no change", "least_change_taken_as_resolved": "26%"}, "refractive index": {"bar": "missed, with an error in a change of 4.1% among films, against a bar of 3.5% and 19% for predicting no change", "least_change_taken_as_resolved": "7%"}, "dielectric constant κ": {"bar": "missed, with an error in a change of 37% (45% among films), against a bar of 15% and 90% for predicting no change", "least_change_taken_as_resolved": "57%"}, "Tauc gap": {"bar": "missed, with an error in a change of 23%, against a bar of 9% and 39% for predicting no change", "least_change_taken_as_resolved": "26%"}, "mean bond length": {"bar": "missed, with an error in a change of 2.7% among films, against a bar of 2% and 22% for predicting no change", "least_change_taken_as_resolved": "4%"}, "mean coordination number": {"bar": "missed, with an error in a change of 13% (15% among films), against a bar of 10% and 69% for predicting no change", "least_change_taken_as_resolved": "17%"}}}, "atoms_in_the_cell": {"Al": 16, "Hf": 19, "O": 62}, "density_g_per_cm3": 7.012, "youngs_modulus_gpa": 146.497, "mean_coordination": 5.6, "mean_bond_length_angstrom": 1.997, "formation_energy_ev_per_atom": -3.511, "static_dielectric_constant": 14.69, "refractive_index": 1.919, "tauc_gap_ev": 5.914, "bulk_modulus_gpa": 119.013, "shear_modulus_gpa": 56.569, "electronic_dielectric_constant": 3.597, "hse06_gap_between_levels_at_gamma_ev": 5.693, "failures": [], "structure_from_the_learned_potential": {"cubic_cell_side_angstrom": 10.458, "positions_angstrom": {"Al": [[3.73, 2.635, 0.088], [5.76, 8.281, 4.601], [8.158, 1.124, 8.937], [5.05, 0.406, 1.884], [3.491, 7.936, 3.339], [0.743, 8.332, 3.249], [3.279, 3.04, 2.717], [7.942, 5.553, 1.764], [9.157, 4.152, 9.716], [8.361, 6.233, 7.903], [7.419, 3.76, 7.032], [2.492, 8.119, 7.551], [5.076, 5.834, 6.379], [0.37, 0.51, 4.939], [8.486, 9.391, 3.385], [1.893, 2.69, 5.364]], "Hf": [[8.465, 6.808, 4.944], [4.075, 0.363, 5.706], [5.584, 5.339, 9.408], [4.84, 5.513, 2.167], [7.543, 0.643, 5.983], [7.175, 8.891, 0.349], [1.892, 5.655, 5.038], [5.984, 8.456, 7.691], [3.687, 10.303, 9.173], [1.398, 5.09, 8.281], [9.964, 6.983, 0.185], [4.134, 2.965, 7.731], [0.694, 1.704, 9.916], [9.336, 3.808, 4.352], [2.696, 7.373, 0.57], [9.753, 9.289, 7.758], [8.428, 1.307, 1.481], [1.95, 0.378, 1.821], [6.491, 2.676, 3.708]], "O": [[6.363, 1.57, 2.088], [5.689, 4.275, 7.002], [2.015, 0.807, 5.512], [4.957, 3.857, 3.454], [1.781, 6.611, 6.947], [0.727, 7.812, 1.564], [4.318, 0.908, 0.354], [3.683, 1.211, 2.914], [7.574, 2.07, 7.568], [7.089, 7.098, 8.906], [9.331, 8.528, 9.612], [3.872, 3.928, 1.286], [7.353, 8.25, 3.964], [1.424, 6.199, 10.077], [9.681, 8.21, 4.028], [3.306, 4.677, 8.5], [2.991, 6.37, 2.345], [0.341, 3.564, 9.16], [7.433, 0.4, 10.345], [10.272, 5.6, 4.498], [1.963, 7.627, 4.271], [4.623, 0.95, 7.667], [9.322, 5.032, 0.798], [0.133, 2.293, 4.775], [5.11, 7.127, 3.366], [8.441, 3.02, 2.743], [3.908, 9.125, 7.102], [1.392, 4.092, 6.42], [2.184, 2.313, 1.188], [2.165, 3.75, 3.902], [9.81, 5.849, 8.806], [8.583, 9.73, 1.705], [6.303, 6.992, 5.838], [9.919, 0.707, 8.701], [4.225, 9.23, 4.369], [0.006, 1.15, 1.297], [3.607, 2.534, 5.876], [9.537, 10.436, 6.002], [0.796, 10.128, 3.405], [2.737, 2.055, 9.06], [7.648, 4.575, 8.722], [4.509, 6.453, 0.251], [8.153, 7.229, 1.223], [8.178, 0.564, 3.954], [8.854, 7.628, 6.824], [8.365, 5.163, 6.377], [7.776, 2.976, 5.339], [8.754, 2.459, 10.188], [5.147, 3.306, 9.535], [6.164, 9.568, 5.921], [1.172, 9.21, 7.379], [2.896, 8.368, 9.281], [6.465, 5.075, 0.967], [7.842, 5.373, 3.534], [5.846, 9.331, 1.706], [4.837, 6.684, 7.911], [3.017, 9.016, 1.927], [3.794, 5.708, 5.289], [5.462, 9.242, 9.435], [1.846, 0.0, 10.295], [5.771, 1.37, 5.013], [7.681, 10.018, 7.841]]}}, "structure_relaxed_by_dft": {"cubic_cell_side_angstrom": 10.447, "positions_angstrom": {"Al": [[3.726, 2.637, 0.076], [5.757, 8.28, 4.59], [8.143, 1.123, 8.934], [5.038, 0.405, 1.882], [3.491, 7.923, 3.34], [0.747, 8.331, 3.245], [3.267, 3.041, 2.704], [7.933, 5.533, 1.762], [9.154, 4.145, 9.7], [8.35, 6.221, 7.889], [7.408, 3.751, 7.024], [2.505, 8.107, 7.549], [5.07, 5.83, 6.367], [0.372, 0.511, 4.942], [8.482, 9.384, 3.378], [1.886, 2.69, 5.363]], "Hf": [[8.46, 6.813, 4.937], [4.076, 0.376, 5.687], [5.555, 5.329, 9.394], [4.842, 5.505, 2.174], [7.539, 0.654, 5.974], [7.165, 8.88, 0.346], [1.891, 5.651, 5.019], [5.98, 8.448, 7.668], [3.688, 10.291, 9.158], [1.4, 5.093, 8.284], [9.948, 6.972, 0.19], [4.128, 2.961, 7.713], [0.692, 1.707, 9.911], [9.325, 3.814, 4.363], [2.693, 7.363, 0.579], [9.74, 9.284, 7.76], [8.42, 1.302, 1.487], [1.945, 0.379, 1.811], [6.492, 2.675, 3.697]], "O": [[6.356, 1.561, 2.086], [5.682, 4.276, 6.997], [2.01, 0.809, 5.531], [4.941, 3.838, 3.445], [1.788, 6.604, 6.944], [0.724, 7.808, 1.562], [4.3, 0.905, 0.357], [3.671, 1.213, 2.912], [7.562, 2.072, 7.566], [7.069, 7.071, 8.884], [9.299, 8.515, 9.606], [3.872, 3.93, 1.272], [7.35, 8.247, 3.959], [1.422, 6.196, 10.067], [9.676, 8.202, 4.021], [3.313, 4.668, 8.525], [2.983, 6.353, 2.36], [0.338, 3.558, 9.129], [7.423, 0.4, 10.342], [10.263, 5.605, 4.494], [1.963, 7.624, 4.272], [4.615, 0.951, 7.646], [9.319, 5.022, 0.796], [0.129, 2.29, 4.775], [5.112, 7.122, 3.364], [8.437, 3.018, 2.749], [3.917, 9.111, 7.092], [1.398, 4.084, 6.425], [2.18, 2.315, 1.169], [2.153, 3.749, 3.896], [9.799, 5.845, 8.8], [8.58, 9.718, 1.698], [6.295, 6.993, 5.839], [9.899, 0.703, 8.694], [4.22, 9.221, 4.368], [0.011, 1.15, 1.3], [3.609, 2.54, 5.852], [9.522, 10.417, 5.993], [0.802, 10.123, 3.409], [2.731, 2.047, 9.039], [7.649, 4.566, 8.702], [4.496, 6.441, 0.26], [8.141, 7.213, 1.227], [8.17, 0.572, 3.938], [8.838, 7.62, 6.822], [8.365, 5.144, 6.357], [7.766, 2.958, 5.34], [8.752, 2.457, 10.184], [5.153, 3.281, 9.515], [6.164, 9.559, 5.906], [1.181, 9.199, 7.406], [2.907, 8.358, 9.28], [6.456, 5.067, 0.961], [7.823, 5.358, 3.537], [5.84, 9.324, 1.712], [4.811, 6.676, 7.897], [3.014, 9.006, 1.931], [3.798, 5.7, 5.268], [5.467, 9.24, 9.42], [1.839, 10.445, 10.28], [5.767, 1.371, 5.004], [7.67, 10.019, 7.834]]}}, "run_times": ["melt and quench on the learned potential PET-MAD-S 1.6 (with VASP's single points, to correct its pressure), 2 runs (97 atoms): 6,500 to 6,639 s each on 4 vCPUs (AMD EPYC).", "r²SCAN+rVV10 relaxation in VASP, 6 runs (97 to 102 atoms): 228 to 527 s each on 16 vCPUs (AMD EPYC, Intel Xeon).", "r²SCAN response to a field in VASP, 4 runs (97 to 102 atoms): 743 to 1,150 s each on 16 vCPUs (AMD EPYC, Intel Xeon).", "r²SCAN+rVV10 force constants in VASP, 4 runs (97 to 102 atoms): 495 to 874 s each on 16 vCPUs (AMD EPYC).", "r²SCAN+rVV10 elastic constants in VASP, 6 runs (97 to 102 atoms): 650 to 1,090 s each on 16 vCPUs (AMD EPYC, Intel Xeon).", "HSE06 levels in VASP, 4 runs (97 to 102 atoms): 140 to 230 s each on 16 vCPUs (AMD EPYC, Intel Xeon).", "r²SCAN optical spectrum in VASP, 4 runs (97 to 102 atoms): 379 to 470 s each on 16 vCPUs (AMD EPYC, Intel Xeon).", "melt and quench on the learned potential PET-MAD-S 1.6, 4 runs (97 to 102 atoms): 4,944 to 5,666 s each on 4 vCPUs (AMD EPYC, Intel Xeon)."]}